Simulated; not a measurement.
{"formula": "BaSn2", "space_group": "P-3m1", "property": "electric field gradients and quadrupole couplings", "method": {"name": "r²SCAN", "program": "dft", "known_error": "These runs use's own PAW data, which differ from the ground state's."}, "notes": ["The gradients are for atoms at rest. Vzz is the tensor's principal value of largest size. A coupling is the size of eQVzz/h, for the isotope's tabulated quadrupole moment Q (Stone, IAEA, INDC(NDS)-0833, 2021).", "Spin–orbit coupling is left out, which can move the gradients at and beside Sn. In our tests it moved some heavy elements' by next to nothing, and Bi's in Bi₂Se₃ by over half."], "caution": "Some of these results are doubtful; see the notes after them.", "values": {"sites": {"Ba": {"Vzz_1e21_V_per_m2": 3.29, "asymmetry": 0.0, "Vzz_axis": "along c", "isotope": "137Ba", "quadrupole_coupling_size_MHz": 18.8, "highest_NQR_line_MHz": 9.4}, "Sn": {"Vzz_1e21_V_per_m2": -9.06, "asymmetry": 0.0}}}, "structure": {"cell": {"a": 4.705, "c": 5.623}, "sites": [["Ba", "1a", 0, 0, 0], ["Sn", "2d", "1/3", "2/3", 0.3972]], "relaxed_in": "r²SCAN", "starting_structure": "a measured one from the Crystallography Open Database"}, "ground_state": {"method": "r²SCAN", "program": "dft", "energy_above_hull_meV_per_atom": 0, "magnetic_order": "none"}, "notes_on_the_results": {"notes": ["At Sn, a coarser mesh of k-points may change the gradient by up to a quarter, or by 0.04 × 10²¹ V/m² where it is small.", "The remaining notes are on the crystal's structure and ground state.", "The ground state's bands, in r²SCAN, touch or overlap only slightly, and that functional can close a real gap."]}, "run_times": {"this_property": ["r²SCAN single point with electric field gradients (3 atoms, 9,216 k-points): 29 s on 4 vCPUs (Intel Xeon).", "r²SCAN single point with electric field gradients on a coarser k-mesh as a check (3 atoms, 3,888 k-points): 36 s on 4 vCPUs (Intel Xeon).", "Together these used 4.3 vCPU-minutes."]}}